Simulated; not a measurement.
{"formula": "Cs3Au3Tl", "space_group": "C2/m", "property": "plasma frequency and Fermi velocity", "method": {"name": "r²SCAN", "program": "The DFT code and BoltzTraP2 26.3.1", "known_error": "In our tests on 28 metals, its plasma frequencies missed the measured ones by 13% in the median and were mostly too high, most of all in the magnets Fe and FeSn, at 1.7 and 2.6 times the measured."}, "notes": ["BoltzTraP2 interpolated the bands from 908 irreducible k-points. The sums over the Fermi surface are at 300 K, without spin–orbit coupling. The plasma frequency is Drude's, unscreened. All electrons are taken to have one mean free path λ, which isn't calculated. Correlations that make electrons heavier are left out."], "caution": "Some of these results are doubtful; see the notes after them.", "structure": {"cell": {"a": 12.87, "b": 5.13, "c": 17.064, "beta": 111.21}, "sites": [["Cs", "4i", 0.0149, 0, 0.2654], ["Cs", "4i", 0.1783, 0, 0.574], ["Cs", "4i", 0.3571, 0, 0.8659], ["Au", "4i", 0.092, 0, 0.9741], ["Au", "4i", 0.323, 0, 0.2665], ["Au", "4i", 0.4807, 0, 0.5792], ["Tl", "4i", 0.3272, 0, 0.0819]], "relaxed_in": "r²SCAN", "starting_structure": "a calculated one from the Alexandria database"}, "values": {"plasma_frequency_eV": 1.39, "rms_fermi_velocity_1e5_m_per_s": 3.12, "resistivity_times_mean_free_path_1e-16_ohm_m2": 88.2, "lowest_plasma_frequency_eV": 0.98, "highest_plasma_frequency_eV": 1.76, "resistivity_times_mean_free_path_along_best_axis_1e-16_ohm_m2": 57.9, "resistivity_times_mean_free_path_along_worst_axis_1e-16_ohm_m2": 176}, "ground_state": {"method": "r²SCAN", "program": "dft", "energy_above_hull_meV_per_atom": 30, "magnetic_order": "none"}, "notes_on_the_results": {"notes": ["The plasma frequency is 1.76 eV at 7° from a, 1.33 along b and 0.98 at 7° from the normal to the ab plane, with a root mean square of 1.39. On their own k-mesh, these sums have 0.29 states per eV and atom at the Fermi level.", "The resistivity times λ is 57.9 × 10⁻¹⁶ Ω m² at 7° from a, 90.6 along b and 176 at 7° from the normal to the ab plane, with a harmonic mean of 88.2.", "In this method it has few carriers, whose number rests on a slight overlap of the bands, so these figures are only rough."]}, "run_times": {"this_property": ["r²SCAN single point with band energies, 7 runs (14 atoms, 108 k-points): from 20 s (bands at 43 k-points) to 2.6 min (bands at 908 k-points) on 16 vCPUs, summing to 7.2 min.", "BoltzTraP2, band interpolation and Boltzmann transport, 4 runs (14 atoms, 4 bands): from 2 s (43 irreducible k-points) to 4 s (908 irreducible k-points) on 4 vCPUs (AMD EPYC), summing to 11 s.", "Together these used 1.9 vCPU-hours."]}}